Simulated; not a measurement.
{"material": "amorphous As₃₇Ge₃₂Te₃₁", "family": "selector and phase-change alloys", "design": {"base": "Ge", "second": "As", "second_percent": 37, "third": "Te", "third_percent": 31, "fourth": null, "fourth_percent": 0}, "nominal_atomic_percent": {"As": 37.0, "Ge": 32.0, "Te": 31.0}, "method": "One cell of this glass, which learned potentials quenched from the melt and DFT then relaxed. One cell's values scatter about the glass's. The melts were cooled under a load, which was chosen to bring six trial glasses near their measured densities. So fast a quench leaves more disorder than a real glass has, and the composition may really crystallise or unmix. VASP then calculated the cells in r²SCAN+rVV10 at one k-point, without spin. A cell counts as relaxed if no force is over 0.15 eV/Å. A learned potential proposes how the ions follow a strain or a field, and directions in which it slides are pinned. That can leave one cell's modulus a fifth too high. The moduli are Voigt's averages, an upper bound. Neighbours are counted within 0.4 Å of the sum of their covalent radii but not across four-membered rings, and their means are over the atoms. The mean bond length averages each kind of bond's median. The formation energy is from the elements' crystals and molecules, whose runs had their own cutoff and k-meshes, with no correction. The electrons' responses are plain r²SCAN's. The spectrum is of independent electrons on a finer mesh, with the empty bands raised by HSE06's shift. Tauc's line is fitted where α is 100,000 to 400,000 per cm. The index is at 1550 nm, from that spectrum alone. The index leaves out the defects' absorption, below the Tauc gap or under 0.25 eV in r²SCAN. A nearly gapless cell's index can be a fifth from the others'.", "check_against_measurements": {"summary": "Against measurements on chalcogenide films and glasses, this method's mean error, and its root-mean-square error in a change, were: density 3% low and 4% (32 cases, and 1 with no value); Young's modulus 14% low and 20% (32 cases); index 7% high and 11% (18 cases); dielectric constant κ 4% high and 24% (8 cases, and 2 with no value); Tauc gap 22% low and 29% (27 cases). Over amorphous materials of all sorts, they were 1% high and 2% for 50 bond lengths, and 1% high and 13% for 53 coordination numbers. Between like materials the Tauc gap did no better than predicting no change. There were too few cases to judge dielectric constant κ. No formation energy or thermal conductivity was compared.", "properties": {"density": {"bar": "met", "least_change_taken_as_resolved": "10%"}, "Young's modulus": {"bar": "missed, with an error in a change of 20%, against a bar of 13% and 44% for predicting no change", "least_change_taken_as_resolved": "22%"}, "refractive index": {"bar": "missed, with an error in a change of 11%, against a bar of 3.5% and 22% for predicting no change", "least_change_taken_as_resolved": "13%"}, "mean bond length": {"bar": "missed, with an error in a change of 2.7% among films, against a bar of 2% and 22% for predicting no change", "least_change_taken_as_resolved": "4%"}, "mean coordination number": {"bar": "missed, with an error in a change of 13% (15% among films), against a bar of 10% and 69% for predicting no change", "least_change_taken_as_resolved": "17%"}}, "failed": {"Tauc gap, between like materials": "an error in a change of 29%, against a bar of 9% and 24% for predicting no change"}}, "atoms_in_the_cell": {"As": 36, "Ge": 31, "Te": 30}, "density_g_per_cm3": 5.242, "youngs_modulus_gpa": 30.289, "mean_coordination": 3.031, "mean_bond_length_angstrom": 2.575, "formation_energy_ev_per_atom": 0.097, "bulk_modulus_gpa": 22.256, "shear_modulus_gpa": 11.895, "failures": [], "structure_from_the_learned_potential": {"cubic_cell_side_angstrom": 14.086, "positions_angstrom": {"As": [[0.834, 2.451, 13.262], [3.539, 5.253, 3.452], [9.478, 13.473, 11.939], [4.022, 0.785, 11.632], [5.585, 3.945, 3.953], [3.217, 8.892, 5.039], [0.548, 4.442, 0.647], [6.991, 0.543, 3.649], [5.433, 3.617, 6.475], [2.399, 3.966, 9.668], [12.32, 3.497, 0.664], [8.155, 8.526, 10.39], [2.167, 1.897, 8.385], [12.569, 7.735, 10.206], [2.318, 5.128, 5.641], [0.209, 6.74, 8.639], [1.151, 3.042, 2.637], [4.708, 10.835, 5.272], [9.6, 2.318, 4.458], [12.477, 2.814, 8.504], [12.91, 1.981, 2.559], [4.409, 8.942, 8.698], [9.296, 0.863, 6.567], [12.694, 6.472, 6.783], [4.368, 1.138, 0.948], [2.268, 8.0, 0.204], [10.472, 0.573, 2.922], [14.052, 4.448, 9.621], [4.471, 5.87, 6.822], [3.425, 9.985, 13.416], [4.989, 8.228, 12.637], [12.932, 4.772, 11.759], [6.871, 12.604, 2.207], [2.857, 7.18, 11.93], [7.948, 11.751, 12.916], [10.471, 11.888, 10.171]], "Ge": [[10.149, 12.3, 4.152], [9.071, 8.137, 8.007], [12.612, 11.858, 11.403], [1.981, 9.55, 2.957], [11.29, 4.945, 8.068], [5.836, 9.356, 10.61], [8.476, 2.526, 8.266], [8.714, 10.319, 4.748], [13.345, 10.678, 5.976], [13.782, 4.86, 5.158], [1.888, 1.253, 1.077], [12.331, 9.157, 4.313], [9.348, 10.264, 11.607], [2.763, 2.875, 11.823], [10.815, 5.218, 10.538], [4.834, 1.673, 3.311], [8.512, 3.797, 2.1], [1.067, 12.961, 8.025], [5.911, 9.404, 6.831], [4.155, 6.458, 9.248], [12.419, 2.29, 12.291], [9.254, 6.787, 11.878], [13.666, 9.52, 11.638], [6.21, 4.414, 12.163], [13.508, 13.093, 3.05], [6.058, 2.634, 9.004], [3.091, 2.859, 6.332], [4.238, 0.803, 9.144], [6.501, 10.58, 3.599], [4.746, 7.43, 3.868], [11.815, 3.563, 4.173]], "Te": [[2.908, 0.768, 4.809], [2.111, 9.866, 11.024], [13.515, 2.276, 6.202], [9.125, 1.508, 0.836], [5.948, 8.697, 1.887], [0.867, 12.957, 0.775], [0.723, 10.213, 8.054], [6.806, 7.234, 5.547], [10.846, 5.281, 1.939], [0.227, 13.639, 10.59], [13.803, 8.518, 14.041], [6.111, 11.935, 11.008], [9.647, 2.815, 10.667], [8.999, 4.707, 6.902], [10.536, 8.647, 13.282], [3.868, 4.743, 13.315], [6.78, 0.062, 6.2], [1.179, 11.656, 4.492], [0.075, 7.583, 3.411], [11.538, 13.02, 13.523], [4.321, 12.653, 1.504], [11.657, 12.632, 6.338], [11.418, 9.342, 8.51], [11.767, 10.966, 2.46], [6.509, 1.8, 11.677], [7.884, 5.462, 13.829], [6.645, 5.528, 9.82], [3.7, 12.467, 8.431], [8.174, 10.666, 7.359], [9.985, 7.988, 4.567]]}}, "structure_relaxed_by_dft": {"cubic_cell_side_angstrom": 14.061, "positions_angstrom": {"As": [[0.758, 2.524, 13.256], [3.565, 5.164, 3.384], [9.453, 13.57, 11.966], [3.91, 0.752, 11.642], [5.616, 3.888, 3.945], [3.254, 8.788, 4.913], [0.565, 4.51, 0.68], [6.977, 0.439, 3.707], [5.408, 3.591, 6.462], [2.274, 3.962, 9.708], [12.297, 3.667, 0.903], [8.219, 8.682, 10.177], [2.082, 1.926, 8.375], [12.483, 7.732, 10.135], [2.361, 5.222, 5.621], [0.169, 6.658, 8.661], [1.148, 3.055, 2.686], [4.721, 10.732, 5.162], [9.477, 2.01, 4.849], [12.36, 2.743, 8.619], [12.837, 2.052, 2.731], [4.452, 8.858, 8.559], [9.131, 0.543, 6.879], [12.608, 6.432, 6.838], [4.334, 1.173, 0.923], [2.321, 8.098, 0.166], [10.507, 0.475, 3.167], [13.894, 4.417, 9.789], [4.476, 5.847, 6.836], [3.452, 10.082, 13.259], [4.947, 8.218, 12.464], [12.715, 5.036, 11.86], [6.842, 12.593, 2.086], [2.769, 7.213, 11.794], [7.903, 11.778, 12.827], [10.485, 12.1, 10.107]], "Ge": [[10.222, 12.149, 4.011], [9.196, 8.176, 7.887], [12.587, 11.889, 11.393], [2.069, 9.445, 2.781], [11.193, 4.882, 8.116], [5.884, 9.38, 10.457], [8.33, 2.44, 8.355], [8.687, 10.267, 4.564], [13.432, 10.597, 5.775], [13.68, 4.942, 5.123], [1.838, 1.295, 1.051], [12.374, 9.097, 4.111], [9.374, 10.382, 11.471], [2.732, 2.889, 11.863], [10.63, 5.474, 10.495], [4.843, 1.614, 3.318], [8.646, 3.896, 2.55], [1.101, 12.737, 8.012], [5.98, 9.303, 6.701], [4.069, 6.413, 9.261], [12.19, 2.572, 12.562], [8.88, 6.871, 11.822], [13.528, 9.506, 11.604], [6.269, 4.331, 12.478], [13.512, 13.097, 2.873], [5.929, 2.686, 9.111], [3.046, 2.917, 6.335], [4.186, 0.835, 9.141], [6.482, 10.543, 3.422], [4.812, 7.343, 3.735], [11.665, 3.351, 4.618]], "Te": [[2.825, 0.829, 4.783], [2.087, 9.789, 10.937], [13.491, 2.263, 6.297], [9.169, 1.58, 1.169], [5.969, 8.65, 1.724], [0.914, 12.932, 0.61], [0.932, 9.995, 7.752], [6.919, 7.182, 5.363], [10.876, 5.62, 1.866], [0.696, 13.173, 10.721], [13.813, 8.63, 14.04], [6.135, 11.998, 10.857], [9.521, 2.922, 10.708], [8.937, 4.565, 6.895], [10.525, 8.701, 13.095], [3.852, 4.646, 13.452], [6.63, 13.875, 6.207], [1.25, 11.631, 4.255], [0.161, 7.47, 3.302], [11.6, 13.205, 13.476], [4.276, 12.655, 1.464], [11.749, 12.572, 6.141], [11.503, 9.472, 8.452], [11.828, 10.929, 2.248], [6.429, 1.739, 11.69], [8.24, 5.072, 0.04], [6.504, 5.649, 10.196], [3.78, 12.472, 8.265], [8.239, 10.627, 7.174], [9.994, 7.984, 4.409]]}}, "run_times": ["melt and quench on a learned NEP in LAMMPS, and an anneal on PET-MAD-S 1.6, 6 runs (97 to 103 atoms): 855 to 1,294 s each on 4 vCPUs (AMD EPYC).", "r²SCAN+rVV10 relaxation in VASP, 6 runs (97 to 103 atoms): 460 to 2,502 s each on 16 vCPUs (AMD EPYC, Intel Xeon).", "r²SCAN response to a field in VASP, 4 runs (97 to 103 atoms): 1,458 to 4,630 s each on 16 vCPUs (AMD EPYC, Intel Xeon).", "r²SCAN+rVV10 force constants in VASP, 4 runs (97 to 103 atoms): 413 to 807 s each on 16 vCPUs (AMD EPYC, Intel Xeon).", "r²SCAN+rVV10 elastic constants in VASP, 6 runs (97 to 103 atoms): 541 to 870 s each on 16 vCPUs (AMD EPYC, Intel Xeon).", "HSE06 levels in VASP, 4 runs (97 to 103 atoms): 185 to 278 s each on 16 vCPUs (AMD EPYC).", "r²SCAN optical spectrum in VASP, 4 runs (97 to 103 atoms): 397 to 654 s each on 16 vCPUs (AMD EPYC, Intel Xeon)."]}